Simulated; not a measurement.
{"formula": "Sr3Pd2Sb4", "space_group": "C2/m", "property": "surface energy and work function", "of": {"face": "(0 1 0)", "termination": "Sr3Pd2Sb4, with Sr3Pd2Sb4 at 2.39 Å beneath it as cut"}, "method": {"name": "r²SCAN+rVV10 on a slab", "program": "dft", "known_error": "In our r²SCAN tests, work functions were 0.2 eV too low on average and up to 0.7 (37 faces of 16 crystals), and five elements' mean surface energies within 21% of measurement; compounds' are untested."}, "notes": ["The surface stress is rough: in our test on one face of a metal, it went from 0.8 to 1.9 N/m with the mesh and the thickness.", "The cut breaks 15.0 Sr–Sb (3.51 to 3.55 Å), 7.5 Sr–Pd (3.58 to 3.67 Å), 3.7 Pd–Sb (2.61 Å) and 1.9 Sb–Sb (2.87 Å) bonds per nm², for the two new faces together.", "The slab is bare and stoichiometric. A learned potential (PET-OMat) chose its cut and starting positions, from which r²SCAN+rVV10 relaxed it, with its middle held. A reconstruction may have been missed, and no other thickness was tried.", "The values leave out spin–orbit coupling."], "values": {"surface_energy_J_per_m2": 0.85, "work_function_eV": 3.73, "tensile_surface_stress_averaged_over_directions_N_per_m": -0.1, "outer_atoms_move_out_from_slab_middle_A": {"Sr": {"least": -0.31, "greatest": -0.06}, "Sb": 0.08, "Pd": -0.39}}, "structure": {"cell": {"a": 12.016, "b": 4.776, "c": 9.052, "beta": 100.66}, "sites": [["Sr", "2a", 0, 0, 0], ["Sr", "4i", 0.3417, 0, 0.3402], ["Pd", "4i", 0.3943, 0, 0.7138], ["Sb", "4i", 0.0641, 0, 0.3801], ["Sb", "4i", 0.2816, 0, 0.9296]], "relaxed_in": "r²SCAN+rVV10", "starting_structure": "a calculated one from the Alexandria database", "slab": {"atoms": 45, "thickness_A": 11.9, "surface_cell": {"a": 9.05, "b": 12.02, "gamma": 79.3}}}, "ground_state": {"method": "r²SCAN+rVV10", "program": "dft", "energy_above_hull_meV_per_atom": 36, "magnetic_order": "none"}, "run_times": {"this_property": ["The learned potential PET-OMat, first guess at the structure, which DFT may not use (9 atoms): 10 s on 4 vCPUs (AMD EPYC).", "The learned potential PET-OMat, screening and relaxations of candidate slabs, 4 runs (at most 112 atoms): from 31 s (1 face) to 3.0 min (15 faces) on 16 vCPUs, summing to 5.2 min.", "r²SCAN+rVV10 relaxation in a fixed cell, 5 runs (cell with vacuum): from 25 s (18 atoms, 64 k-points, 5 steps) to 3.2 min (54 atoms, 16 k-points, 6 steps) on 16 vCPUs, summing to 8.6 min.", "r²SCAN+rVV10 single point, 9 runs: from 34 s (9 atoms, 1,152 k-points) to 3.3 min (54 atoms, 36 k-points, cell with vacuum) on 16 vCPUs, summing to 12 min.", "Together these used 6.9 vCPU-hours.", "These runs were for 5 cuts of its faces together."]}}